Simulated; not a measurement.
{"formula": "C15H16O5", "space_group": "P-1", "property": "orbital make-up of the electronic states", "method": {"name": "r²SCAN+rVV10, with Löwdin's projections of the states", "program": "our DFT code", "known_error": "In our tests on 61 crystals, our DFT code and VASP agreed within 0.05 eV on a centre and 1 point on a share nine times in ten, but another choice of orbitals often changes a share by 10 to 60% of itself, and typically moves a centre by 0.1 eV, or by 0.3 for an early metal's d and 0.7 for a metal's p."}, "notes": ["Our DFT code projects the states on free atoms' orbitals, made orthogonal by Löwdin's method, and our own script averages over energy, so counts and shares are approximate.", "A shell's centre is the mean energy of the middle 80% of its filled states, over all its element's atoms, and its marks are the means around their 10% and 90% points. Its count includes its share of the bonds, so a formally empty shell has one too.", "What a shell has below the lowest energy that is counted, as in the 2s bands of N, O and F, is left out, so its count can be short.", "Energies are from the valence-band top, and states are counted down to −12 eV. A shell may have gaps between its marks, so its centre is a mean and needn't be a level. Weight in a distant band can pull a mark far out, and the centre too.", "The shares of the highest filled and the lowest empty state are means over any states that are degenerate with them. Those within 0.3 eV can differ, since a flatter band nearby can outweigh that state.", "The rest of the states lies in shells that aren't named, such as most elements' outer s, or in no orbital, as between the atoms.", "The remaining notes are on the crystal's structure and ground state.", "In a crystal of molecules, the gap in r²SCAN+rVV10 was typically 35 to 45% narrower than by G₀W₀ in our tests."], "values": {"filled_shells": {"C 2p": {"electrons_per_atom": 2.7, "centre_eV": -4.86, "lower_mark_eV": -9.0, "upper_mark_eV": -1.7}, "H 1s": {"electrons_per_atom": 0.7, "centre_eV": -4.81, "lower_mark_eV": -9.1, "upper_mark_eV": -2.6}, "O 2p": {"electrons_per_atom": 4.4, "centre_eV": -4.09, "lower_mark_eV": -8.4, "upper_mark_eV": -1.1}}, "shares_within_0.3_eV_of_the_valence_band_top_percent": {"C 2p": 63, "O 2p": 30, "H 1s": 6, "the rest": 1}, "shares_within_0.3_eV_of_the_conduction_band_bottom_percent": {"C 2p": 72, "O 2p": 23, "H 1s": 1, "the rest": 4}, "shares_of_the_highest_filled_state_percent": {"C 2p": 65, "O 2p": 28, "H 1s": 6, "the rest": 1}, "shares_of_the_lowest_empty_state_percent": {"C 2p": 71, "O 2p": 23, "H 1s": 1, "the rest": 5}}, "structure": {"cell": {"a": 5.223, "b": 9.793, "c": 12.262, "alpha": 85.8, "beta": 81.92, "gamma": 87.73}, "sites": [["C", "2i", 0.0001, 0.2642, 0.4301], ["C", "2i", -0.0009, 0.7792, 0.0376], ["C", "2i", 0.0324, 0.2211, 0.0816], ["C", "2i", 0.0398, 0.7722, 0.2611], ["C", "2i", 0.1005, 0.1907, 0.5308], ["C", "2i", 0.1132, 0.7836, 0.3738], ["C", "2i", 0.1366, 0.3126, 0.7711], ["C", "2i", 0.1528, 0.3089, 0.8842], ["C", "2i", 0.1743, 0.8252, 0.6242], ["C", "2i", 0.1712, 0.6237, 0.5169], ["C", "2i", 0.1725, 0.8629, 0.074], ["C", "2i", 0.1916, 0.8581, 0.1865], ["C", "2i", 0.2085, 0.325, 0.3431], ["C", "2i", 0.3577, 0.9315, 0.2468], ["C", "2i", 0.47, 0.4797, 0.8529], ["H", "2i", -0.0003, 0.3244, 0.1101], ["H", "2i", 0.0588, 0.9089, 0.6619], ["H", "2i", 0.1027, 0.8478, 0.8683], ["H", "2i", 0.1435, 0.082, 0.5235], ["H", "2i", 0.1171, 0.3924, 0.2839], ["H", "2i", 0.2297, 0.1898, 0.0952], ["H", "2i", 0.2503, 0.3806, 0.7115], ["H", "2i", 0.2578, 0.7651, 0.6894], ["H", "2i", 0.2746, 0.2393, 0.5473], ["H", "2i", 0.2906, 0.9303, 0.0148], ["H", "2i", 0.3164, 0.2432, 0.2991], ["H", "2i", 0.3322, 0.8686, 0.5658], ["H", "2i", 0.3408, 0.3853, 0.3799], ["H", "2i", 0.3519, 0.5506, 0.8062], ["H", "2i", 0.3971, 0.578, 0.2047], ["H", "2i", 0.4234, 0.4636, 0.0961], ["O", "2i", 0.2429, 0.6583, 0.4073], ["O", "2i", 0.2451, 0.518, 0.5595], ["O", "2i", 0.3028, 0.8887, 0.3578], ["O", "2i", 0.3104, 0.3892, 0.9275], ["O", "2i", 0.4841, 0.9826, 0.784]], "relaxed_in": "r²SCAN+rVV10", "starting_structure": "a measured one from the Crystallography Open Database"}, "ground_state": {"method": "r²SCAN+rVV10", "program": "our DFT code", "energy_above_hull_meV_per_atom": 173, "magnetic_order": "none"}, "notes_on_the_results": {"notes": ["The remaining notes are on the crystal's structure and ground state.", "Its volume ends 7% smaller than in the measured structure from which it began. The calculation leaves out thermal and zero-point expansion."]}, "run_times": {"this_property": ["Our DFT code, r²SCAN+rVV10 single point with density of states (72 atoms, 45 k-points, 330-point k-mesh for the density of states): 3.2 min on 16 vCPUs (Intel Xeon)."]}}